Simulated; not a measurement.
{"formula": "Sr2ScGaO5", "space_group": "Ima2", "property": "infrared spectrum", "method": {"name": "r²SCAN, from the harmonic vibrations at Γ and the Born charges", "program": "dft", "known_error": "In our tests of r²SCAN on 200 measured infrared and Raman lines of 41 crystals, half of the frequencies were within 1.6% and nine in ten within 7%, soft ones worst, but no intensity was compared with a measurement."}, "notes": ["By symmetry, the optical modes are 12A2, seen in Raman spectra alone; and 13A1 + 12B1 + 14B2, seen in both Raman and infrared spectra.", "Only a few kinds of bond are examined in naming a mode's motion, so it may also stretch others.", "The lines are at their harmonic, transverse frequencies. Stability away from Γ wasn't calculated. Intensities are areas, averaged over directions and for a mole of the formula as it's written. A relative one has the largest as 100, and is null where symmetry forbids the line. Brackets give the direction of the field that is absorbed. Only the main shares of the kinetic energy are given.", "The remaining notes are on the crystal's structure and ground state.", "The gap in r²SCAN is typically 20 to 30% too narrow, by our tests."], "values": {"infrared_active_lines": 39, "strongest_line_cm-1": 308, "its_intensity_km_per_mol": 942, "total_intensity_km_per_mol": 7178, "highest_polar_longitudinal_frequency_cm-1": 735, "lines": [{"frequency_cm-1": 89, "symmetry": "B1 (∥ a)", "relative_intensity": 0, "raman_active": true, "kinetic_energy": "Sr 87%"}, {"frequency_cm-1": 96, "symmetry": "A1 (∥ c)", "relative_intensity": 12, "raman_active": true, "kinetic_energy": "Sr 43%, Ga 32%, O 24%"}, {"frequency_cm-1": 101, "symmetry": "A2", "relative_intensity": null, "raman_active": true, "kinetic_energy": "Sr 92%"}, {"frequency_cm-1": 110, "symmetry": "B2 (∥ b)", "relative_intensity": 0, "raman_active": true, "kinetic_energy": "Sr 93%"}, {"frequency_cm-1": 118, "symmetry": "A1 (∥ c)", "relative_intensity": 11, "raman_active": true, "kinetic_energy": "Sr 51%, O 29%, Ga 20%"}, {"frequency_cm-1": 121, "symmetry": "A2", "relative_intensity": null, "raman_active": true, "kinetic_energy": "Sr 97%"}, {"frequency_cm-1": 126, "symmetry": "B2 (∥ b)", "relative_intensity": 0, "raman_active": true, "kinetic_energy": "Sr 74%, Ga 17%"}, {"frequency_cm-1": 135, "symmetry": "B1 (∥ a)", "relative_intensity": 0, "raman_active": true, "kinetic_energy": "Sr 91%"}, {"frequency_cm-1": 147, "symmetry": "A2", "relative_intensity": null, "raman_active": true, "kinetic_energy": "Sr 87%"}, {"frequency_cm-1": 153, "symmetry": "B1 (∥ a)", "relative_intensity": 0, "raman_active": true, "kinetic_energy": "O 91%"}, {"frequency_cm-1": 160, "symmetry": "B2 (∥ b)", "relative_intensity": 1, "raman_active": true, "kinetic_energy": "Ga 39%, O 32%, Sr 25%"}, {"frequency_cm-1": 174, "symmetry": "B1 (∥ a)", "relative_intensity": 9, "raman_active": true, "kinetic_energy": "Sr 48%, Sc 24%, O 19%"}, {"frequency_cm-1": 175, "symmetry": "B2 (∥ b)", "relative_intensity": 5, "raman_active": true, "kinetic_energy": "O 48%, Ga 25%, Sr 23%"}, {"frequency_cm-1": 179, "symmetry": "A1 (∥ c)", "relative_intensity": 10, "raman_active": true, "kinetic_energy": "Sr 64%, O 29%"}, {"frequency_cm-1": 187, "symmetry": "A1 (∥ c)", "relative_intensity": 26, "raman_active": true, "kinetic_energy": "O 34%, Sr 30%, Ga 20%"}, {"frequency_cm-1": 195, "symmetry": "B2 (∥ b)", "relative_intensity": 19, "raman_active": true, "kinetic_energy": "Sc 41%, O 35%, Sr 23%"}, {"frequency_cm-1": 202, "symmetry": "A2", "relative_intensity": null, "raman_active": true, "kinetic_energy": "O 64%, Ga 28%"}, {"frequency_cm-1": 202, "symmetry": "B1 (∥ a)", "relative_intensity": 2, "raman_active": true, "kinetic_energy": "O 85%"}, {"frequency_cm-1": 214, "symmetry": "A2", "relative_intensity": null, "raman_active": true, "kinetic_energy": "O 49%, Ga 43%"}, {"frequency_cm-1": 224, "symmetry": "A1 (∥ c)", "relative_intensity": 4, "raman_active": true, "kinetic_energy": "Sr 54%, Ga 25%, O 20%"}, {"frequency_cm-1": 225, "symmetry": "B1 (∥ a)", "relative_intensity": 18, "raman_active": true, "kinetic_energy": "Sc 39%, O 30%, Ga 29%"}, {"frequency_cm-1": 229, "symmetry": "B2 (∥ b)", "relative_intensity": 16, "raman_active": true, "kinetic_energy": "Sc 76%"}, {"frequency_cm-1": 240, "symmetry": "A1 (∥ c)", "relative_intensity": 0, "raman_active": true, "kinetic_energy": "O 67%, Ga 25%"}, {"frequency_cm-1": 258, "symmetry": "A2", "relative_intensity": null, "raman_active": true, "kinetic_energy": "O 96%"}, {"frequency_cm-1": 272, "symmetry": "B2 (∥ b)", "relative_intensity": 1, "raman_active": true, "kinetic_energy": "O 49%, Ga 40%"}, {"frequency_cm-1": 276, "symmetry": "B1 (∥ a)", "relative_intensity": 27, "raman_active": true, "kinetic_energy": "O 88%"}, {"frequency_cm-1": 284, "symmetry": "A1 (∥ c)", "relative_intensity": 1, "raman_active": true, "kinetic_energy": "O 92%"}, {"frequency_cm-1": 285, "symmetry": "A2", "relative_intensity": null, "raman_active": true, "kinetic_energy": "O 85%"}, {"frequency_cm-1": 305, "symmetry": "A1 (∥ c)", "relative_intensity": 72, "raman_active": true, "kinetic_energy": "Sc 55%, O 43%"}, {"frequency_cm-1": 308, "symmetry": "B1 (∥ a)", "relative_intensity": 100, "raman_active": true, "kinetic_energy": "O 77%"}, {"frequency_cm-1": 308, "symmetry": "B2 (∥ b)", "relative_intensity": 65, "raman_active": true, "kinetic_energy": "O 64%, Sc 35%"}, {"frequency_cm-1": 321, "symmetry": "B2 (∥ b)", "relative_intensity": 52, "raman_active": true, "kinetic_energy": "O 79%"}, {"frequency_cm-1": 343, "symmetry": "A1 (∥ c)", "relative_intensity": 27, "raman_active": true, "kinetic_energy": "O 65%, Ga 33%"}, {"frequency_cm-1": 348, "symmetry": "B2 (∥ b)", "relative_intensity": 4, "raman_active": true, "kinetic_energy": "O 80%, Ga 17%"}, {"frequency_cm-1": 351, "symmetry": "A2", "relative_intensity": null, "raman_active": true, "kinetic_energy": "O 93%"}, {"frequency_cm-1": 377, "symmetry": "A1 (∥ c)", "relative_intensity": 2, "raman_active": true, "kinetic_energy": "O 95%"}, {"frequency_cm-1": 405, "symmetry": "B1 (∥ a)", "relative_intensity": 0, "raman_active": true, "kinetic_energy": "Sc 66%, O 28%"}, {"frequency_cm-1": 407, "symmetry": "B2 (∥ b)", "relative_intensity": 13, "raman_active": true, "kinetic_energy": "O 80%, Ga 20%"}, {"frequency_cm-1": 417, "symmetry": "A2", "relative_intensity": null, "raman_active": true, "kinetic_energy": "Sc 85%"}, {"frequency_cm-1": 448, "symmetry": "B1 (∥ a)", "relative_intensity": 3, "raman_active": true, "kinetic_energy": "O 66%, Sc 31%"}, {"frequency_cm-1": 453, "symmetry": "A2", "relative_intensity": null, "raman_active": true, "kinetic_energy": "O 100%"}, {"frequency_cm-1": 503, "symmetry": "A1 (∥ c)", "relative_intensity": 67, "raman_active": true, "kinetic_energy": "O 92%"}, {"frequency_cm-1": 517, "symmetry": "B1 (∥ a)", "relative_intensity": 0, "raman_active": true, "kinetic_energy": "O 100%"}, {"frequency_cm-1": 530, "symmetry": "B2 (∥ b)", "relative_intensity": 76, "raman_active": true, "kinetic_energy": "O 94%"}, {"frequency_cm-1": 600, "symmetry": "B2 (∥ b)", "relative_intensity": 22, "raman_active": true, "kinetic_energy": "O 91%", "motion": "stretches Ga–O"}, {"frequency_cm-1": 605, "symmetry": "A1 (∥ c)", "relative_intensity": 29, "raman_active": true, "kinetic_energy": "O 93%", "motion": "stretches Ga–O"}, {"frequency_cm-1": 631, "symmetry": "A2", "relative_intensity": null, "raman_active": true, "kinetic_energy": "O 87%", "motion": "stretches Ga–O"}, {"frequency_cm-1": 661, "symmetry": "B1 (∥ a)", "relative_intensity": 63, "raman_active": true, "kinetic_energy": "O 82%, Ga 18%", "motion": "stretches Ga–O"}, {"frequency_cm-1": 700, "symmetry": "A1 (∥ c)", "relative_intensity": 0, "raman_active": true, "kinetic_energy": "O 96%", "motion": "stretches Ga–O"}, {"frequency_cm-1": 714, "symmetry": "B2 (∥ b)", "relative_intensity": 0, "raman_active": true, "kinetic_energy": "O 99%", "motion": "stretches Ga–O"}, {"frequency_cm-1": 738, "symmetry": "A2", "relative_intensity": null, "raman_active": true, "kinetic_energy": "O 96%"}]}, "structure": {"cell": {"a": 15.112, "b": 5.925, "c": 5.697}, "sites": [["Sr", "8c", 0.1116, 0.0205, 0], ["Sc", "4a", 0, 0, 0.4937], ["Ga", "4b", 0.25, 0.5722, 0.0238], ["O", "4b", 0.25, 0.6592, 0.3447], ["O", "8c", 0.012, 0.7465, 0.2459], ["O", "8c", 0.1441, 0.0663, 0.4721]], "relaxed_in": "r²SCAN", "starting_structure": "a calculated one from the Materials Project"}, "ground_state": {"method": "r²SCAN", "program": "dft", "energy_above_hull_meV_per_atom": 0, "magnetic_order": "none"}, "notes_on_the_results": {"notes": ["The Born charges, as means over directions and each element's atoms, are 2.42 for Sr, 4.04 for Sc, 2.73 for Ga and −2.32 for O. A line's dipole needn't follow from the mean Born charges, since their principal values run from −3.77 to −1.65 for O."]}, "run_times": {"this_property": ["r²SCAN DFPT Γ-point phonons, permittivity and Born charges with their ground state (18 atoms, 32 k-points, further k-points of its own for the field's response): 6.7 min on 4 vCPUs (AMD EPYC 7R43)."]}}